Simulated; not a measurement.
{"formula": "Sc2Rh5SnSi2", "space_group": "P4/mbm", "property": "Bader charges", "method": {"name": "r²SCAN, with Bader's analysis of the density", "program": "our DFT code", "known_error": "In our tests on over 100 crystals, our DFT code's and VASP's mean charges of an element differed by 0.01 e in the median, and by about 0.3 e at most, in perchlorates, where our DFT code's match a calculation with all the electrons."}, "notes": ["Sites are numbered by element in the order of the structure's list, and are given only where an element's atoms differ by 0.05 e or more.", "A Bader charge is not an oxidation state: in a salt it's usually smaller, and in an alloy it also counts how the atoms share the space.", "Our own script averages the atoms' charges, and gives any maximum of the density on a bond between two like atoms of a non-metal or metalloid to those atoms.", "Electrons between the atoms, as in an electride, count as an atom's unless the density has a maximum there.", "The values leave out spin–orbit coupling."], "structure": {"cell": {"a": 9.442, "c": 3.495}, "sites": [["Sc", "4g", 0.1743, 0.6743, 0], ["Rh", "2c", 0, 0.5, 0.5], ["Rh", "8j", 0.0718, 0.2139, 0.5], ["Sn", "2a", 0, 0, 0], ["Si", "4g", 0.3768, 0.8768, 0]], "relaxed_in": "r²SCAN", "starting_structure": "a calculated one from the Alexandria database"}, "values": {"mean_charges_e": {"Sc": 1.69, "Rh": -1.03, "Sn": 0.49, "Si": 0.64}, "charges_of_unlike_sites_e": {"Rh1": -1.12, "Rh2": -1.0}, "mean_basin_volumes_Å3": {"Sc": 10.5, "Rh": 19.2, "Sn": 17.5, "Si": 10.7}}, "ground_state": {"method": "r²SCAN", "program": "our DFT code", "energy_above_hull_meV_per_atom": 21, "magnetic_order": "none"}, "run_times": {"this_property": ["Our DFT code, r²SCAN single point with Bader charges (20 atoms, 288 k-points): 45 s on 16 vCPUs (Intel Xeon)."]}}